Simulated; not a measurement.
{"formula": "Hf4ON", "space_group": "P2_1/c", "property": "plasma frequency and Fermi velocity", "method": {"name": "r²SCAN", "program": "The DFT code and BoltzTraP2 26.3.1", "known_error": "In our tests on 28 metals, its plasma frequencies missed the measured ones by 13% in the median and were mostly too high, most of all in the magnets Fe and FeSn, at 1.7 and 2.6 times the measured."}, "notes": ["BoltzTraP2 interpolated the bands from 850 irreducible k-points. The sums over the Fermi surface are at 300 K, without spin–orbit coupling. The plasma frequency is Drude's, unscreened. All electrons are taken to have one mean free path λ, which isn't calculated. Correlations that make electrons heavier are left out."], "values": {"plasma_frequency_eV": 3.16, "rms_fermi_velocity_1e5_m_per_s": 3.68, "resistivity_times_mean_free_path_1e-16_ohm_m2": 19.1, "lowest_plasma_frequency_eV": 2.46, "highest_plasma_frequency_eV": 3.84, "resistivity_times_mean_free_path_along_best_axis_1e-16_ohm_m2": 13.6, "resistivity_times_mean_free_path_along_worst_axis_1e-16_ohm_m2": 29.6}, "structure": {"cell": {"a": 6.386, "b": 5.096, "c": 6.472, "beta": 119.56}, "sites": [["Hf", "4e", 0.1719, 0.2466, 0.8366], ["Hf", "4e", 0.3356, 0.7478, 0.165], ["O", "2a", 0, 0, 0], ["N", "2b", 0.5, 0, 0]], "relaxed_in": "r²SCAN", "starting_structure": "a calculated one from the Alexandria database"}, "ground_state": {"method": "r²SCAN", "program": "dft", "energy_above_hull_meV_per_atom": 41, "magnetic_order": "none"}, "notes_on_the_results": {"notes": ["The plasma frequency is 3.84 eV along a, 3.02 normal to the ab plane and 2.46 along b, with a root mean square of 3.16. On their own k-mesh, these sums have 0.43 states per eV and atom at the Fermi level.", "The resistivity times λ is 13.6 × 10⁻¹⁶ Ω m² along a, 20.1 normal to the ab plane and 29.6 along b, with a harmonic mean of 19.1."]}, "run_times": {"this_property": ["r²SCAN single point with band energies, 5 runs (12 atoms, 240 k-points): from 20 s (bands at 129 k-points) to 41 s (bands at 850 k-points) on 16 vCPUs (AMD EPYC), summing to 2.4 min.", "BoltzTraP2, band interpolation and Boltzmann transport, 3 runs (12 atoms, 8 bands): from 3 s (129 irreducible k-points) to 9 s (850 irreducible k-points) on 4 vCPUs (Intel Xeon), summing to 16 s.", "Together these used 39 vCPU-minutes."]}}